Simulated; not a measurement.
{"material": "amorphous Ti₉₁Si₉ oxide", "nominal_atomic_percent": {"O": 66.67, "Si": 3.0, "Ti": 30.33}, "how_its_cells_were_made": "The learned potential PET-MAD-S 1.6 cooled 6 melts of about 99 atoms (starting temperature 2600 to 3100 K) at 58 to 69 K/ps, with its pressure corrected to DFT's, to 45% of their starting temperature, and then to 300 K in a few ps. VASP, in r²SCAN+rVV10 without spin, then relaxed each glass's atoms and volume at 0 K. Springs kept the hot anions from pairing. So fast a quench leaves more disorder than a real glass has, and the composition may really crystallise or unmix.", "cell": "Number 2 of 6. One cell's values scatter about the glass's.", "atoms_in_the_cell": {"O": 66, "Si": 3, "Ti": 30}, "structure": {"method": "A learned potential's quench, last relaxed in r²SCAN+rVV10 by our DFT code.", "cubic_cell_side_angstrom": 10.459, "positions_angstrom": {"O": [[5.37, 4.36, 8.24], [1.57, 7.08, 4.0], [9.99, 3.2, 1.61], [7.22, 10.31, 7.72], [4.71, 6.81, 9.22], [5.59, 10.19, 5.94], [5.83, 2.04, 4.94], [0.03, 3.36, 6.32], [7.2, 9.95, 10.44], [7.92, 10.14, 2.88], [3.28, 3.97, 10.0], [5.27, 1.56, 7.99], [7.5, 7.99, 8.45], [0.11, 9.49, 4.53], [6.88, 6.09, 3.51], [3.72, 1.4, 10.18], [7.0, 1.97, 2.73], [9.7, 10.39, 7.98], [4.37, 7.27, 4.07], [1.88, 4.87, 2.12], [2.5, 10.16, 1.89], [3.3, 1.13, 3.58], [8.51, 3.78, 10.08], [6.88, 6.08, 0.33], [4.48, 2.99, 2.41], [9.14, 8.51, 6.21], [5.29, 0.39, 1.2], [9.7, 5.71, 1.07], [0.26, 9.78, 2.09], [2.61, 4.16, 7.23], [9.72, 9.07, 10.31], [1.27, 8.73, 8.74], [8.9, 1.12, 0.85], [5.58, 9.73, 3.43], [7.66, 2.63, 7.5], [6.51, 2.33, 10.18], [5.11, 4.42, 4.48], [2.4, 6.61, 8.52], [1.26, 7.47, 6.38], [4.12, 8.42, 6.74], [1.71, 2.06, 8.18], [2.18, 2.49, 1.42], [3.09, 8.95, 10.39], [5.12, 9.43, 8.82], [3.43, 1.74, 6.01], [3.99, 6.05, 6.23], [9.34, 6.13, 5.71], [10.01, 6.73, 8.3], [2.71, 9.41, 4.86], [2.91, 10.21, 7.8], [5.24, 8.03, 1.07], [9.63, 7.08, 3.24], [1.28, 7.53, 1.16], [7.83, 5.21, 7.84], [7.84, 8.08, 1.65], [2.3, 3.44, 4.53], [6.58, 7.23, 6.21], [0.85, 0.73, 6.29], [10.43, 4.54, 3.76], [0.69, 3.91, 9.89], [4.5, 5.64, 1.2], [1.17, 0.6, 10.05], [7.52, 4.22, 2.01], [0.66, 1.55, 3.59], [8.1, 0.7, 5.4], [7.86, 3.72, 4.84]], "Si": [[1.0, 7.29, 7.99], [9.89, 4.25, 0.35], [5.36, 6.65, 0.25]], "Ti": [[2.01, 2.59, 9.92], [7.8, 2.52, 1.05], [6.54, 1.41, 6.76], [3.82, 5.28, 7.95], [7.94, 6.28, 1.9], [9.48, 4.36, 5.26], [3.67, 10.32, 6.14], [9.04, 9.86, 1.43], [6.04, 8.8, 7.25], [0.91, 3.19, 2.85], [1.31, 9.3, 0.46], [10.3, 7.65, 4.87], [0.75, 6.4, 2.38], [1.52, 10.41, 3.52], [1.1, 0.27, 8.19], [3.46, 4.22, 1.35], [1.77, 2.8, 6.4], [6.63, 3.69, 3.55], [8.33, 9.49, 9.1], [6.76, 0.52, 4.03], [7.05, 3.77, 8.72], [3.69, 1.14, 1.71], [3.03, 7.47, 5.28], [3.42, 8.42, 8.79], [9.62, 10.31, 6.03], [5.37, 0.75, 9.69], [6.27, 9.28, 1.78], [5.6, 6.23, 4.86], [8.41, 6.75, 7.29], [3.95, 2.69, 4.41]]}}, "density": {"method": "The volume that VASP's r²SCAN+rVV10 gave after the learned potential's quench.", "known_error": "It was 4% from the measured density (root mean square) in 45 oxide glasses and dense films.", "g_per_cm3": 3.74}, "thermal_conductivity": {"method": "Calculated by the harmonic theory of Allen and Feldman, in r²SCAN+rVV10 without spin, by our plane-wave PAW DFT code. That relaxed the cell's atoms again at its volume, to 0.003 eV/Å, and found its force constants by perturbation theory, at 500 eV and Γ. They were interpolated to 4×4×4 wavevectors, with the long-ranged forces of the Born charges. A mode's diffusivity sums its couplings to the others by the heat flux, and we gave that sum's delta function a Gaussian's standard deviation of 1.3 meV, which is four spacings of the lower half of the modes. The modes have Bose–Einstein statistics, and the structure is frozen at every temperature. Anharmonicity, the long free paths of sound waves, any electrons' heat and a film's interfaces are left out.", "known_error": "It usually reads low, and it failed its check on films. For about 55 bulk oxide glasses at room temperature, it gave a median 0.8 of the measured value, and 0.65 to 1.1 for eight in ten. About a quarter of those were measured as diffusivities, which we multiplied by our own heat capacities. For 19 oxide and nitride films the median was 0.8 too, but that range was 0.5 to 1.6, and it predicted the changes between one laboratory's films no better than assuming none. In–Zn and In–Ga–Zn oxides read 0.45 to 0.75, and no oxide of Hf or Zr could be checked. Other temperatures are nearly unchecked, and the cold values can be much lower still, as Si₃N₄'s was at 100 K.", "at_300_k_w_per_m_k": 1.11, "along_x_y_and_z_at_300_k_w_per_m_k": [1.15, 1.12, 1.07], "by_temperature_w_per_m_k": {"100 K": 0.498, "150 K": 0.732, "200 K": 0.903, "250 K": 1.03, "300 K": 1.11, "400 K": 1.22, "500 K": 1.29, "600 K": 1.33}}, "dielectric_response": {"method": "Perturbation theory in r²SCAN+rVV10 by our DFT code, on a shifted 2×2×2 mesh, with the ions' part from the harmonic modes at Γ. One soft mode can dominate that part in a cell.", "known_error": "These weren't themselves checked against measurements. In 356 oxide cells both constants were a median 2% above those of a method in VASP, whose static constant erred by about 25% against measured oxides. That one was 1.6 to 1.8 times too high for five of nine films with much La or Zr, and only 0.4 to 0.6 of the four highest measured constants, those of Nb₂O₅, SrTa₂O₆, LaLuO₃ and a bismuth borate.", "electronic_dielectric_constant": 5.21, "static_dielectric_constant": 28.8, "mean_born_charges_e": {"O": -2.56, "Si": 4.02, "Ti": 5.24}}, "run_times": ["r²SCAN+rVV10 relaxation, perturbation theory with a field and Allen–Feldman sums in our DFT code (99 atoms): 553 s on 16 vCPUs (AMD EPYC)."]}